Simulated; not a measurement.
{"material": "monolayer GaS on As(01-12)", "family": "contacts to monolayer semiconductors", "design": {"channel": "GaS", "contact": "As", "face": "(01-12)"}, "system": "monolayer GaS on As(01-12)", "channel": "GaS", "contact": "As", "contact_structure": "arsenic type", "contact_face": "(01-12)", "method": "One unstrained sheet on a slab of the contact, relaxed in r²SCAN+rVV10 by our DFT code, with 0.1 eV of Gaussian smearing, from a structure that the learned potential PET-MAD had chosen and relaxed. The free sheet's HSE06 band edges, with spin–orbit shifts from r²SCAN in VASP, are placed by the electrostatic potential at the sheet's innermost atoms. The values are the cells' weighted mean.", "check_against_measurements": {"summary": "Against published spectra of 18 monolayers on clean conductors (such as those of Bruix et al.), hole barriers were 0.20 eV off (root mean square, and 0.64 at worst), and the change from one channel to another 0.13 eV off, while three monolayer transistors' electron barriers (Xing et al. and Liu et al.) were 0.16 to 0.63 eV under the calculated ones. The change from one contact to another is much less sure: in those spectra it was 0.23 eV off, no better than predicting no change (0.20), and in devices, mostly of thicker flakes that were calculated as one sheet, it was 0.34 eV off against 0.42, a gain that rests on one laboratory's series, with only 5 of 14 large calculated changes measured at half their size or more. One more measured contact gave no result, as its relaxation didn't settle. A later comparison, with one spectrum each of MoSSe, WSSe, PtTe₂, phosphorene, arsenene and PbI₂ (such as that of Sakano et al.), was worse: their hole barriers were 0.38 eV off (0.73 for phosphorene), and a change of channel 0.41 eV, against 0.73 for predicting none. Beyond those, only the dichalcogenides of Mo and W, PtSe₂, InSe and GaSe were compared. The other properties, the metallic compounds and most of the other contacts weren't.", "properties": {"electron barrier": {"bar": "missed, with an error of 0.23 eV in a change of contact in spectra, against 0.20 for predicting no change, though it met the bar in devices and, over all the spectra, for a change of channel", "least_change_taken_as_resolved": "0.45 eV"}, "hole barrier": {"bar": "missed, with an error of 0.23 eV in a change of contact in spectra, against 0.20 for predicting no change, though it met the bar in devices and, over all the spectra, for a change of channel", "least_change_taken_as_resolved": "0.45 eV"}}, "failed": {"a barrier's change between two contacts, against spectra": "an error in a change of 0.23 eV, against a bar of 0.40 and 0.20 for predicting no change, though it beat that against devices"}}, "limits": "This is an ideal, clean and static contact to an undoped sheet, unlike a metal that is evaporated straight onto one. The free sheet's edges are moved rigidly, which leaves out the contact's screening of the gap and the mixing of their states. Barriers read from transistors can be far lower. Only pure Fe, Co and Ni have spin, and no charge density wave is looked for, though a contact's free top layer can relax into one. The sheet can shift one thin slab's work function by up to about 0.3 eV.", "definitions": "The electron barrier is the sheet's conduction edge less the Fermi level, and the hole barrier the Fermi level less its valence edge. The spacing is between the two facing planes of atoms. The work of separation parts the two without letting either relax.", "free_sheet": {"structure": "GaSe type", "lattice_A": [3.576, 3.576], "ionisation_energy_eV": 6.808, "electron_affinity_eV": 3.534}, "values": {"electron_barrier_eV": 0.911, "hole_barrier_eV": 2.363, "work_function_of_slab_underside_eV": 4.507, "vacuum_level_change_on_adding_sheet_eV": -0.058, "rigid_work_of_separation_J_per_m2": 0.274, "spacing_between_outer_planes_A": 3.38}, "cells": [{"contact_thickness": "8 planes", "contact_strains": [0.0424, 0.0104], "area_A2": 132.89, "weight": 0.5, "values": {"electron_barrier_eV": 0.801, "hole_barrier_eV": 2.473, "work_function_of_slab_underside_eV": 4.278, "vacuum_level_change_on_adding_sheet_eV": 0.062, "rigid_work_of_separation_J_per_m2": 0.281, "spacing_between_outer_planes_A": 3.337}, "largest_force_eV_per_A": 0.011, "structure_from_learned_potential": {"cell_A": [[-1.788, 9.291, 0.0], [-14.304, 0.0, 0.0], [0.0, 0.0, 30.21]], "symbols": ["Ga", "Ga", "S", "S", "Ga", "Ga", "S", "S", "Ga", "Ga", "S", "S", "Ga", "Ga", "S", "S", "Ga", "Ga", "S", "S", "Ga", "Ga", "S", "S", "Ga", "Ga", "S", "S", "Ga", "Ga", "S", "S", "Ga", "Ga", "S", "S", "Ga", "Ga", "S", "S", "Ga", "Ga", "S", "S", "Ga", "Ga", "S", "S", "As", "As", "As", "As", "As", "As", "As", "As", "As", "As", "As", "As", "As", "As", "As", "As", "As", "As", "As", "As", "As", "As", "As", "As", "As", "As", "As", "As", "As", "As", "As", "As", "As", "As", "As", "As", "As", "As", "As", "As", "As", "As", "As", "As", "As", "As", "As", "As", "As", "As", "As", "As", "As", "As", "As", "As", "As", "As", "As", "As", "As", "As", "As", "As"], "positions_A": [[-17.325, 5.734, 22.118], [-17.328, 5.74, 19.667], [-17.325, 7.799, 23.197], [-17.337, 7.809, 18.58], [-19.116, 8.829, 22.122], [-19.124, 8.832, 19.674], [-19.11, 10.896, 23.198], [-19.124, 10.904, 18.597], [-20.906, 11.925, 22.131], [-20.912, 11.93, 19.685], [-20.899, 13.993, 23.205], [-20.907, 13.994, 18.595], [-13.75, 5.728, 22.116], [-13.754, 5.734, 19.668], [-13.751, 7.796, 23.191], [-13.752, 7.796, 18.576], [-15.538, 8.828, 22.113], [-15.537, 8.837, 19.662], [-15.54, 10.894, 23.192], [-15.536, 10.899, 18.569], [-17.324, 11.928, 22.114], [-17.321, 11.937, 19.662], [-17.327, 13.991, 23.197], [-17.331, 14.002, 18.568], [-10.174, 5.726, 22.121], [-10.183, 5.721, 19.671], [-10.179, 7.79, 23.206], [-10.17, 7.785, 18.584], [-11.959, 8.824, 22.118], [-11.964, 8.822, 19.665], [-11.966, 10.887, 23.202], [-11.963, 10.885, 18.572], [-13.748, 11.92, 22.117], [-13.75, 11.922, 19.665], [-13.752, 13.986, 23.196], [-13.757, 13.986, 18.577], [-6.6, 5.73, 22.132], [-6.598, 5.734, 19.686], [-6.597, 7.797, 23.209], [-6.605, 7.794, 18.589], [-8.389, 8.823, 22.132], [-8.387, 8.821, 19.686], [-8.389, 10.891, 23.21], [-8.391, 10.885, 18.596], [-10.177, 11.918, 22.127], [-10.181, 11.912, 19.679], [-10.178, 13.986, 23.205], [-10.172, 13.979, 18.598], [-5.138, 7.268, 15.189], [-2.684, 3.776, 15.19], [-0.23, 0.291, 15.191], [-10.739, 8.438, 15.188], [-8.281, 4.96, 15.179], [-5.811, 1.472, 15.182], [-13.858, 6.098, 15.192], [-11.403, 2.618, 15.193], [-8.886, 2.49, 15.193], [-8.222, 8.3, 15.192], [-5.759, 4.805, 15.185], [-14.475, 3.642, 15.193], [-13.804, 9.451, 15.19], [-11.339, 5.97, 15.191], [-3.29, 1.309, 15.18], [-2.625, 7.118, 15.187], [-2.366, 6.731, 12.772], [-14.211, 3.247, 12.772], [-13.54, 9.054, 12.772], [-7.953, 7.892, 12.772], [-5.495, 4.408, 12.772], [-3.036, 0.924, 12.772], [-11.082, 5.57, 12.772], [-8.624, 2.086, 12.772], [-6.092, 1.876, 12.763], [-5.421, 7.682, 12.763], [-2.963, 4.198, 12.763], [-11.679, 3.037, 12.763], [-11.008, 8.844, 12.763], [-8.55, 5.36, 12.763], [-0.504, 0.714, 12.763], [-14.137, 6.521, 12.763], [-14.118, 6.494, 9.463], [-11.66, 3.01, 9.463], [-10.989, 8.817, 9.463], [-5.402, 7.655, 9.463], [-2.944, 4.171, 9.463], [-0.485, 0.687, 9.463], [-8.531, 5.333, 9.463], [-6.072, 1.849, 9.463], [-3.54, 1.639, 9.438], [-2.87, 7.445, 9.438], [-14.715, 3.961, 9.438], [-9.128, 2.8, 9.438], [-8.457, 8.607, 9.438], [-5.999, 5.123, 9.438], [-12.257, 0.477, 9.438], [-11.586, 6.284, 9.438], [-11.567, 6.257, 7.034], [-9.109, 2.773, 7.034], [-8.438, 8.58, 7.034], [-2.851, 7.418, 7.034], [-14.696, 3.934, 7.034], [-12.238, 0.45, 7.034], [-5.98, 5.096, 7.034], [-3.521, 1.612, 7.034], [-0.989, 1.402, 7.0], [-14.622, 7.208, 7.0], [-12.164, 3.724, 7.0], [-6.577, 2.563, 7.0], [-5.906, 8.37, 7.0], [-3.448, 4.886, 7.0], [-9.706, 0.24, 7.0], [-9.035, 6.047, 7.0]]}, "structure_after_dft": {"cell_A": [[-1.788, 9.291, 0.0], [-14.304, 0.0, 0.0], [0.0, 0.0, 30.21]], "symbols": ["Ga", "Ga", "S", "S", "Ga", "Ga", "S", "S", "Ga", "Ga", "S", "S", "Ga", "Ga", "S", "S", "Ga", "Ga", "S", "S", "Ga", "Ga", "S", "S", "Ga", "Ga", "S", "S", "Ga", "Ga", "S", "S", "Ga", "Ga", "S", "S", "Ga", "Ga", "S", "S", "Ga", "Ga", "S", "S", "Ga", "Ga", "S", "S", "As", "As", "As", "As", "As", "As", "As", "As", "As", "As", "As", "As", "As", "As", "As", "As", "As", "As", "As", "As", "As", "As", "As", "As", "As", "As", "As", "As", "As", "As", "As", "As", "As", "As", "As", "As", "As", "As", "As", "As", "As", "As", "As", "As", "As", "As", "As", "As", "As", "As", "As", "As", "As", "As", "As", "As", "As", "As", "As", "As", "As", "As", "As", "As"], "positions_A": [[-17.319, 5.734, 22.061], [-17.319, 5.736, 19.623], [-17.318, 7.8, 23.131], [-17.329, 7.807, 18.555], [-19.114, 8.83, 22.07], [-19.12, 8.83, 19.633], [-19.104, 10.899, 23.135], [-19.118, 10.902, 18.567], [-20.902, 11.931, 22.079], [-20.906, 11.933, 19.643], [-20.89, 13.996, 23.15], [-20.901, 13.995, 18.561], [-13.745, 5.731, 22.059], [-13.742, 5.736, 19.621], [-13.752, 7.794, 23.134], [-13.74, 7.8, 18.545], [-15.533, 8.831, 22.053], [-15.528, 8.839, 19.615], [-15.536, 10.893, 23.131], [-15.526, 10.902, 18.537], [-17.318, 11.93, 22.054], [-17.313, 11.936, 19.615], [-17.321, 13.99, 23.133], [-17.319, 14.001, 18.538], [-10.177, 5.726, 22.086], [-10.176, 5.72, 19.651], [-10.177, 7.794, 23.157], [-10.159, 7.784, 18.582], [-11.959, 8.828, 22.072], [-11.958, 8.826, 19.633], [-11.971, 10.886, 23.161], [-11.952, 10.888, 18.557], [-13.744, 11.925, 22.065], [-13.743, 11.926, 19.626], [-13.756, 13.985, 23.149], [-13.742, 13.989, 18.549], [-6.592, 5.738, 22.086], [-6.589, 5.738, 19.65], [-6.588, 7.799, 23.165], [-6.605, 7.798, 18.562], [-8.382, 8.826, 22.098], [-8.379, 8.821, 19.663], [-8.378, 10.895, 23.166], [-8.394, 10.886, 18.59], [-10.177, 11.918, 22.102], [-10.178, 11.909, 19.67], [-10.17, 13.992, 23.158], [-10.166, 13.974, 18.602], [-5.141, 7.258, 15.231], [-2.694, 3.771, 15.234], [-0.239, 0.289, 15.23], [-10.746, 8.442, 15.219], [-8.285, 4.959, 15.209], [-5.813, 1.463, 15.216], [-13.867, 6.099, 15.232], [-11.409, 2.625, 15.231], [-8.882, 2.491, 15.154], [-8.218, 8.293, 15.153], [-5.758, 4.799, 15.144], [-14.47, 3.639, 15.153], [-13.801, 9.454, 15.153], [-11.339, 5.974, 15.151], [-3.288, 1.306, 15.138], [-2.616, 7.113, 15.144], [-2.366, 6.731, 12.732], [-14.211, 3.247, 12.732], [-13.54, 9.054, 12.732], [-7.953, 7.892, 12.732], [-5.495, 4.408, 12.732], [-3.036, 0.924, 12.732], [-11.082, 5.57, 12.732], [-8.624, 2.086, 12.732], [-6.092, 1.876, 12.79], [-5.421, 7.682, 12.79], [-2.963, 4.198, 12.79], [-11.679, 3.037, 12.79], [-11.008, 8.844, 12.79], [-8.55, 5.36, 12.79], [-0.504, 0.714, 12.79], [-14.137, 6.521, 12.79], [-14.118, 6.494, 9.591], [-11.66, 3.01, 9.591], [-10.989, 8.817, 9.591], [-5.402, 7.655, 9.591], [-2.944, 4.171, 9.591], [-0.485, 0.687, 9.591], [-8.531, 5.333, 9.591], [-6.072, 1.849, 9.591], [-3.54, 1.639, 9.464], [-2.87, 7.445, 9.464], [-14.715, 3.961, 9.464], [-9.128, 2.8, 9.464], [-8.457, 8.607, 9.464], [-5.999, 5.123, 9.464], [-12.257, 0.477, 9.464], [-11.586, 6.284, 9.464], [-11.567, 6.257, 7.056], [-9.109, 2.773, 7.056], [-8.438, 8.58, 7.056], [-2.851, 7.418, 7.056], [-14.696, 3.934, 7.056], [-12.238, 0.45, 7.056], [-5.98, 5.096, 7.056], [-3.521, 1.612, 7.056], [-0.989, 1.402, 7.124], [-14.622, 7.208, 7.124], [-12.164, 3.724, 7.124], [-6.577, 2.563, 7.124], [-5.906, 8.37, 7.124], [-3.448, 4.886, 7.124], [-9.706, 0.24, 7.124], [-9.035, 6.047, 7.124]]}}, {"contact_thickness": "10 planes", "contact_strains": [0.0424, 0.0104], "area_A2": 132.89, "weight": 0.5, "values": {"electron_barrier_eV": 1.021, "hole_barrier_eV": 2.253, "work_function_of_slab_underside_eV": 4.735, "vacuum_level_change_on_adding_sheet_eV": -0.178, "rigid_work_of_separation_J_per_m2": 0.266, "spacing_between_outer_planes_A": 3.424}, "largest_force_eV_per_A": 0.009, "structure_from_learned_potential": {"cell_A": [[-1.788, 9.291, 0.0], [-14.304, 0.0, 0.0], [0.0, 0.0, 32.984]], "symbols": ["Ga", "Ga", "S", "S", "Ga", "Ga", "S", "S", "Ga", "Ga", "S", "S", "Ga", "Ga", "S", "S", "Ga", "Ga", "S", "S", "Ga", "Ga", "S", "S", "Ga", "Ga", "S", "S", "Ga", "Ga", "S", "S", "Ga", "Ga", "S", "S", "Ga", "Ga", "S", "S", "Ga", "Ga", "S", "S", "Ga", "Ga", "S", "S", "As", "As", "As", "As", "As", "As", "As", "As", "As", "As", "As", "As", "As", "As", "As", "As", "As", "As", "As", "As", "As", "As", "As", "As", "As", "As", "As", "As", "As", "As", "As", "As", "As", "As", "As", "As", "As", "As", "As", "As", "As", "As", "As", "As", "As", "As", "As", "As", "As", "As", "As", "As", "As", "As", "As", "As", "As", "As", "As", "As", "As", "As", "As", "As", "As", "As", "As", "As", "As", "As", "As", "As", "As", "As", "As", "As", "As", "As", "As", "As"], "positions_A": [[-17.34, 5.717, 24.887], [-17.342, 5.722, 22.435], [-17.34, 7.782, 25.966], [-17.349, 7.792, 21.353], [-19.13, 8.812, 24.89], [-19.138, 8.814, 22.44], [-19.126, 10.88, 25.966], [-19.138, 10.885, 21.362], [-20.919, 11.91, 24.898], [-20.926, 11.913, 22.449], [-20.913, 13.976, 25.974], [-20.922, 13.977, 21.359], [-13.766, 5.715, 24.889], [-13.767, 5.72, 22.437], [-13.769, 7.78, 25.97], [-13.764, 7.783, 21.344], [-15.552, 8.813, 24.885], [-15.55, 8.822, 22.434], [-15.556, 10.878, 25.966], [-15.55, 10.885, 21.34], [-17.339, 11.912, 24.882], [-17.336, 11.92, 22.43], [-17.342, 13.975, 25.967], [-17.344, 13.987, 21.341], [-10.192, 5.71, 24.903], [-10.2, 5.705, 22.456], [-10.193, 7.778, 25.982], [-10.186, 7.769, 21.371], [-11.978, 8.81, 24.897], [-11.982, 8.808, 22.444], [-11.983, 10.873, 25.982], [-11.976, 10.87, 21.355], [-13.764, 11.907, 24.892], [-13.766, 11.908, 22.439], [-13.771, 13.971, 25.976], [-13.768, 13.972, 21.352], [-6.613, 5.716, 24.902], [-6.613, 5.719, 22.453], [-6.609, 7.781, 25.982], [-6.623, 7.781, 21.356], [-8.401, 8.809, 24.909], [-8.401, 8.807, 22.461], [-8.399, 10.877, 25.984], [-8.412, 10.872, 21.372], [-10.192, 11.903, 24.909], [-10.197, 11.896, 22.462], [-10.189, 13.973, 25.981], [-10.192, 13.964, 21.382], [-5.119, 7.237, 17.971], [-2.668, 3.746, 17.972], [-0.214, 0.262, 17.971], [-10.726, 8.42, 17.955], [-8.262, 4.936, 17.941], [-5.788, 1.442, 17.953], [-13.844, 6.074, 17.972], [-11.392, 2.6, 17.968], [-8.885, 2.488, 17.926], [-8.216, 8.295, 17.926], [-5.75, 4.799, 17.918], [-14.467, 3.636, 17.926], [-13.8, 9.449, 17.923], [-11.338, 5.969, 17.925], [-3.28, 1.3, 17.912], [-2.616, 7.108, 17.919], [-2.366, 6.731, 15.461], [-14.211, 3.247, 15.461], [-13.54, 9.054, 15.461], [-7.953, 7.892, 15.461], [-5.495, 4.408, 15.461], [-3.036, 0.924, 15.461], [-11.082, 5.57, 15.461], [-8.624, 2.086, 15.461], [-6.092, 1.876, 15.453], [-5.421, 7.682, 15.453], [-2.963, 4.198, 15.453], [-11.679, 3.037, 15.453], [-11.008, 8.844, 15.453], [-8.55, 5.36, 15.453], [-0.504, 0.714, 15.453], [-14.137, 6.521, 15.453], [-14.118, 6.494, 12.521], [-11.66, 3.01, 12.521], [-10.989, 8.817, 12.521], [-5.402, 7.655, 12.521], [-2.944, 4.171, 12.521], [-0.485, 0.687, 12.521], [-8.531, 5.333, 12.521], [-6.072, 1.849, 12.521], [-3.54, 1.639, 12.39], [-2.87, 7.445, 12.39], [-14.715, 3.961, 12.39], [-9.128, 2.8, 12.39], [-8.457, 8.607, 12.39], [-5.999, 5.123, 12.39], [-12.257, 0.477, 12.39], [-11.586, 6.284, 12.39], [-11.567, 6.257, 9.752], [-9.109, 2.773, 9.752], [-8.438, 8.58, 9.752], [-2.851, 7.418, 9.752], [-14.696, 3.934, 9.752], [-12.238, 0.45, 9.752], [-5.98, 5.096, 9.752], [-3.521, 1.612, 9.752], [-0.989, 1.402, 9.695], [-14.622, 7.208, 9.695], [-12.164, 3.724, 9.695], [-6.577, 2.563, 9.695], [-5.906, 8.37, 9.695], [-3.448, 4.886, 9.695], [-9.706, 0.24, 9.695], [-9.035, 6.047, 9.695], [-9.016, 6.02, 7.167], [-6.558, 2.536, 7.167], [-5.887, 8.343, 7.167], [-14.603, 7.181, 7.167], [-12.145, 3.697, 7.167], [-9.686, 0.214, 7.167], [-3.429, 4.859, 7.167], [-0.97, 1.375, 7.167], [-12.742, 1.165, 7.0], [-12.071, 6.971, 7.0], [-9.613, 3.488, 7.0], [-4.025, 2.326, 7.0], [-3.355, 8.133, 7.0], [-0.896, 4.649, 7.0], [-7.154, 0.004, 7.0], [-6.484, 5.81, 7.0]]}, "structure_after_dft": {"cell_A": [[-1.788, 9.291, 0.0], [-14.304, 0.0, 0.0], [0.0, 0.0, 32.984]], "symbols": ["Ga", "Ga", "S", "S", "Ga", "Ga", "S", "S", "Ga", "Ga", "S", "S", "Ga", "Ga", "S", "S", "Ga", "Ga", "S", "S", "Ga", "Ga", "S", "S", "Ga", "Ga", "S", "S", "Ga", "Ga", "S", "S", "Ga", "Ga", "S", "S", "Ga", "Ga", "S", "S", "Ga", "Ga", "S", "S", "Ga", "Ga", "S", "S", "As", "As", "As", "As", "As", "As", "As", "As", "As", "As", "As", "As", "As", "As", "As", "As", "As", "As", "As", "As", "As", "As", "As", "As", "As", "As", "As", "As", "As", "As", "As", "As", "As", "As", "As", "As", "As", "As", "As", "As", "As", "As", "As", "As", "As", "As", "As", "As", "As", "As", "As", "As", "As", "As", "As", "As", "As", "As", "As", "As", "As", "As", "As", "As", "As", "As", "As", "As", "As", "As", "As", "As", "As", "As", "As", "As", "As", "As", "As", "As"], "positions_A": [[-17.338, 5.719, 24.858], [-17.338, 5.721, 22.42], [-17.338, 7.785, 25.93], [-17.344, 7.791, 21.351], [-19.131, 8.815, 24.864], [-19.135, 8.815, 22.426], [-19.124, 10.883, 25.931], [-19.132, 10.885, 21.359], [-20.919, 11.915, 24.869], [-20.921, 11.916, 22.432], [-20.911, 13.98, 25.942], [-20.917, 13.979, 21.351], [-13.763, 5.718, 24.858], [-13.761, 5.722, 22.419], [-13.769, 7.781, 25.936], [-13.76, 7.785, 21.34], [-15.55, 8.818, 24.854], [-15.547, 8.823, 22.415], [-15.554, 10.88, 25.932], [-15.546, 10.887, 21.335], [-17.337, 11.915, 24.854], [-17.333, 11.92, 22.415], [-17.339, 13.977, 25.932], [-17.338, 13.986, 21.338], [-10.193, 5.714, 24.879], [-10.196, 5.708, 22.444], [-10.192, 7.781, 25.949], [-10.182, 7.772, 21.372], [-11.977, 8.814, 24.869], [-11.978, 8.812, 22.431], [-11.984, 10.875, 25.952], [-11.971, 10.874, 21.354], [-13.763, 11.911, 24.863], [-13.763, 11.912, 22.423], [-13.771, 13.972, 25.945], [-13.762, 13.974, 21.344], [-6.611, 5.722, 24.874], [-6.607, 5.723, 22.436], [-6.608, 7.784, 25.953], [-6.619, 7.783, 21.349], [-8.399, 8.814, 24.883], [-8.396, 8.809, 22.447], [-8.397, 10.88, 25.955], [-8.409, 10.874, 21.372], [-10.192, 11.906, 24.887], [-10.194, 11.899, 22.454], [-10.187, 13.977, 25.949], [-10.188, 13.964, 21.384], [-5.122, 7.229, 17.938], [-2.672, 3.742, 17.94], [-0.216, 0.258, 17.937], [-10.726, 8.413, 17.919], [-8.262, 4.927, 17.908], [-5.792, 1.432, 17.92], [-13.847, 6.07, 17.94], [-11.392, 2.598, 17.936], [-8.886, 2.48, 17.865], [-8.218, 8.283, 17.864], [-5.756, 4.79, 17.857], [-14.469, 3.627, 17.865], [-13.802, 9.444, 17.866], [-11.343, 5.964, 17.864], [-3.289, 1.296, 17.851], [-2.618, 7.102, 17.857], [-2.366, 6.731, 15.4], [-14.211, 3.247, 15.4], [-13.54, 9.054, 15.4], [-7.953, 7.892, 15.4], [-5.495, 4.408, 15.4], [-3.036, 0.924, 15.4], [-11.082, 5.57, 15.4], [-8.624, 2.086, 15.4], [-6.092, 1.876, 15.398], [-5.421, 7.682, 15.398], [-2.963, 4.198, 15.398], [-11.679, 3.037, 15.398], [-11.008, 8.844, 15.398], [-8.55, 5.36, 15.398], [-0.504, 0.714, 15.398], [-14.137, 6.521, 15.398], [-14.118, 6.494, 12.608], [-11.66, 3.01, 12.608], [-10.989, 8.817, 12.608], [-5.402, 7.655, 12.608], [-2.944, 4.171, 12.608], [-0.485, 0.687, 12.608], [-8.531, 5.333, 12.608], [-6.072, 1.849, 12.608], [-3.54, 1.639, 12.427], [-2.87, 7.445, 12.427], [-14.715, 3.961, 12.427], [-9.128, 2.8, 12.427], [-8.457, 8.607, 12.427], [-5.999, 5.123, 12.427], [-12.257, 0.477, 12.427], [-11.586, 6.284, 12.427], [-11.567, 6.257, 9.76], [-9.109, 2.773, 9.76], [-8.438, 8.58, 9.76], [-2.851, 7.418, 9.76], [-14.696, 3.934, 9.76], [-12.238, 0.45, 9.76], [-5.98, 5.096, 9.76], [-3.521, 1.612, 9.76], [-0.989, 1.402, 9.713], [-14.622, 7.208, 9.713], [-12.164, 3.724, 9.713], [-6.577, 2.563, 9.713], [-5.906, 8.37, 9.713], [-3.448, 4.886, 9.713], [-9.706, 0.24, 9.713], [-9.035, 6.047, 9.713], [-9.016, 6.02, 7.237], [-6.558, 2.536, 7.237], [-5.887, 8.343, 7.237], [-14.603, 7.181, 7.237], [-12.145, 3.697, 7.237], [-9.686, 0.214, 7.237], [-3.429, 4.859, 7.237], [-0.97, 1.375, 7.237], [-12.742, 1.165, 7.113], [-12.071, 6.971, 7.113], [-9.613, 3.488, 7.113], [-4.025, 2.326, 7.113], [-3.355, 8.133, 7.113], [-0.896, 4.649, 7.113], [-7.154, 0.004, 7.113], [-6.484, 5.81, 7.113]]}}], "run_times": ["starting structure from the learned potential PET-MAD, 2 runs (112 to 128 atoms): 49 to 54 s each on 16 vCPUs (AMD EPYC).", "r²SCAN+rVV10 relaxation in our DFT code, 2 runs (112 to 128 atoms): 819 to 1,272 s each on 60 vCPUs (Intel Xeon).", "r²SCAN+rVV10 single point in our DFT code, 2 runs (112 to 128 atoms): 217 to 289 s each on 60 vCPUs (Intel Xeon).", "r²SCAN+rVV10 single points on the whole and its two parts in our DFT code, 2 runs (112 to 128 atoms): 257 to 449 s each on 60 vCPUs (Intel Xeon)."]}